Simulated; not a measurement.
{"formula": "Ge", "space_group": "Fd-3m", "property": "sound speeds, the Debye temperature, and rough estimates of the thermal conductivity", "method": {"name": "Christoffel's equation for sound, starting from the crystal as relaxed in AM05", "program": "VASP 6.6.1", "run_in": "AM05", "by_quantity": ["Debye temperature, longitudinal speed of sound, transverse speed of sound: AM05, from the elastic constants"], "in_general": "The elastic constants, from strained cells in the ground state's own method, give the speeds and the Debye temperature. Cahill's model gives the conductivity of a glass, and Slack's formula a rough one for the crystal, with no scattering calculated and the anharmonicity guessed from Poisson's ratio. In our test on 51 measured crystals, with r²SCAN's elastic constants, Slack's was typically off by a factor of 2.6, either way. The ground state's own program gives the stresses. Our own scripts fit the elastic constants to them, and apply the published formulas."}, "values": {"longitudinal_sound_speed_of_a_polycrystal_in_km/s": 5.01, "shear_sound_speed_of_a_polycrystal_in_km/s": 3.07, "Debye_mean_of_the_sound_speeds_in_km/s": 3.37, "highest_sound_speed_in_any_direction_in_km/s": 5.29, "lowest_sound_speed_in_any_direction_in_km/s": 2.63, "acoustic_impedance_of_a_polycrystal_in_MRayl": 26.4, "Debye_temperature_from_the_elastic_constants_in_K": 353, "least_lattice_thermal_conductivity_at_300_K_by_Cahill's_model_in_W/(m_K)": 0.71, "lattice_thermal_conductivity_at_300_K_by_Slack's_formula_in_W/(m_K)": null}, "structure": {"origin_choice": 2, "cell": {"a": 5.68}, "sites": [["Ge", "8a", 0.125, 0.125, 0.125]], "relaxed_in": "AM05", "starting_structure": "a measured one from the Crystallography Open Database"}, "notes_on_the_results": {"notes": ["Sound, from the elastic constants by VASP's AM05: in a polycrystal 5.01 km/s lengthwise and 3.07 in shear, from a bulk modulus of 65.9 GPa, a shear modulus of 49.6 GPa and a density of 5.27 g/cm³. Its acoustic impedance is 26.4 MRayl.", "The three waves' speeds in km/s are 4.67, 3.40 and 3.40 along a. Over all directions they range from 2.63 to 5.29.", "Debye temperature: 353 K, from a mean speed of 3.37 km/s, which is over the single crystal's directions and weights the slowest waves most.", "Cahill's model gives 0.71 W/(m K) at 300 K for the conductivity that its lattice would have as a glass, which is roughly the least that it could have.", "In AM05 it is a metal, whose electrons carry and scatter heat, so Slack's estimate is left out."]}, "run_times": {"this_calculation": ["The learned potential PET-OMat, finite-difference Hessian to precondition DFT's relaxation, 2 runs (2 atoms): 7 s each on 4 vCPUs (AMD EPYC).", "VASP, AM05 relaxation in a fixed cell for the elastic constants, 2 runs (2 atoms, 20×20×20 k-mesh, 3 steps): 2.8 min each on 16 vCPUs (AMD EPYC).", "Together these used 90 vCPU-minutes."]}}